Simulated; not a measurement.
{"formula": "Cs3HgH5", "space_group": "I4/mcm", "property": "Bader charges", "method": {"name": "r²SCAN, with Bader's analysis of the density", "program": "our DFT code", "known_error": "In our tests on over 100 crystals, our DFT code's and VASP's mean charges of an element differed by 0.01 e in the median, and by about 0.3 e at most, in perchlorates, where our DFT code's match a calculation with all the electrons."}, "notes": ["Sites are numbered by element in the order of the structure's list, and are given only where an element's atoms differ by 0.05 e or more.", "A Bader charge is not an oxidation state: in a salt it's usually smaller, and in an alloy it also counts how the atoms share the space.", "Our own script averages the atoms' charges, and gives any maximum of the density on a bond between two like atoms of a non-metal or metalloid to those atoms.", "The values leave out spin–orbit coupling.", "The remaining notes are on the crystal's structure and ground state.", "The gap in r²SCAN is typically 20 to 30% too narrow, by our tests."], "values": {"mean_charges_e": {"Cs": 0.79, "Hg": 0.07, "H": -0.48}, "charges_of_unlike_sites_e": {"H1": -0.76, "H2": -0.42}, "mean_basin_volumes_Å3": {"Cs": 40.1, "Hg": 30.4, "H": 14.4}}, "structure": {"cell": {"a": 8.395, "c": 12.651}, "sites": [["Cs", "4a", 0, 0, 0.25], ["Cs", "8h", 0.1804, 0.6804, 0], ["Hg", "4b", 0, 0.5, 0.25], ["H", "4c", 0, 0, 0], ["H", "16l", 0.1219, 0.6219, 0.3351]], "relaxed_in": "r²SCAN", "starting_structure": "a calculated one from the Alexandria database"}, "ground_state": {"method": "r²SCAN", "program": "our DFT code", "energy_above_hull_meV_per_atom": 0, "magnetic_order": "none"}, "run_times": {"this_property": ["Our DFT code, r²SCAN single point with Bader charges (18 atoms, 5×5×5 k-mesh): 20 s on 4 vCPUs (Intel Xeon)."]}}